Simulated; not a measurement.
{"formula": "LiSr3As2H", "space_group": "Pnma", "property": "elastic stiffness", "method": {"name": "r²SCAN, from the stresses under strains of about 1% with the atoms relaxed, at 0 K", "program": "dft", "known_error": "In our tests of r²SCAN on semiconductors and insulators without moments, the bulk modulus was typically 6% from the measured one (167 crystals), and the shear modulus 4%, mostly too high (57)."}, "notes": ["The constants are the independent ones, in Voigt's notation, with x along a and y in the plane of a and b.", "The first three moduli are a polycrystal's, as Hill's means of Reuss's and Voigt's bounds, and they give the sound speeds and the Debye temperature. The hydrostatic bulk modulus is a single crystal's, in the limit of zero pressure. The minimum conductivity is Cahill's estimate of what vibrations alone would carry in the same solid fully disordered, at high temperature, and isn't the crystal's.", "An elastically stable crystal can still have unstable vibrations.", "The remaining notes are on the crystal's structure and ground state.", "The gap in r²SCAN is typically 20 to 30% too narrow, by our tests."], "values": {"bulk_modulus_GPa": 41.7, "shear_modulus_GPa": 32.2, "young_modulus_GPa": 76.9, "poisson_ratio": 0.19, "elastically_stable": true, "elastic_constants_GPa": {"C11": 92.5, "C12": 21.9, "C13": 20.2, "C22": 91.6, "C23": 22.4, "C33": 66.8, "C44": 32.2, "C55": 34.2, "C66": 33.8}, "density_g_per_cm3": 4.11, "hydrostatic_bulk_modulus_GPa": 41.3, "bulk_modulus_bounds_GPa": [41.3, 42.2], "shear_modulus_bounds_GPa": [32.0, 32.5], "universal_anisotropy_index": 0.09, "bulk_over_shear_modulus": 1.29, "young_moduli_along_x_y_z_GPa": [83.7, 81.4, 58.8], "linear_compressibilities_along_x_y_z_per_TPa": [6.91, 6.66, 10.6], "longitudinal_sound_speed_km_per_s": 4.54, "transverse_sound_speed_km_per_s": 2.8, "mean_sound_speed_km_per_s": 3.09, "debye_temperature_K": 318, "minimum_lattice_thermal_conductivity_W_per_m_K": 0.67}, "structure": {"cell": {"a": 12.055, "b": 4.473, "c": 12.619}, "sites": [["Li", "4c", 0.1349, 0.25, 0.1431], ["Sr", "4c", 0.0624, 0.25, 0.3787], ["Sr", "4c", 0.2055, 0.25, 0.702], ["Sr", "4c", 0.3687, 0.25, 0.4399], ["As", "4c", 0.3127, 0.25, 0.0153], ["As", "4c", 0.4751, 0.25, 0.6759], ["H", "4c", 0.2385, 0.25, 0.2763]], "relaxed_in": "r²SCAN", "starting_structure": "a calculated one from the Materials Project"}, "ground_state": {"method": "r²SCAN", "program": "dft", "energy_above_hull_meV_per_atom": 0, "magnetic_order": "none"}, "run_times": {"this_property": ["r²SCAN relaxation in a fixed cell for the elastic constants, 7 runs (28 atoms, 32 k-points): from 21 s (3 steps) to 30 s (4 steps) on 16 vCPUs (AMD EPYC), summing to 3.1 min."]}}